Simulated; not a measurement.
{"formula": "Cs2H2SiP4O14", "space_group": "P-1", "property": "electric field gradients and quadrupole couplings", "method": {"name": "r²SCAN", "program": "dft", "known_error": "In our tests on 74 crystals, 83 quadrupole couplings of various elements lay typically 10% from the measured ones, and within 25% four times in five, though small ones can be far off."}, "notes": ["The gradients are for atoms at rest. Vzz is the tensor's principal value of largest size. A coupling is the size of eQVzz/h, for the isotope's tabulated quadrupole moment Q (Stone, IAEA, INDC(NDS)-0833, 2021). A site's number counts its element's sites in the structure's order.", "Our tests had no ²H. Where water or a CH₃, NH₃ or NH₄ group turns, a measured coupling is an average, and can be far smaller.", "The remaining notes are on the crystal's structure and ground state.", "The gap in r²SCAN is typically 20 to 30% too narrow, by our tests."], "caution": "Some of these results are doubtful; see the notes after them.", "values": {"sites": {"Cs1": {"Vzz_1e21_V_per_m2": 6.37, "asymmetry": 0.42, "isotope": "133Cs", "quadrupole_coupling_size_MHz": 0.529, "highest_NQR_line_MHz": 0.111}, "Cs2": {"Vzz_1e21_V_per_m2": -8.07, "asymmetry": 0.18, "isotope": "133Cs", "quadrupole_coupling_size_MHz": 0.669, "highest_NQR_line_MHz": 0.143}, "H1": {"Vzz_1e21_V_per_m2": 1.94, "asymmetry": 0.13, "isotope": "2H", "quadrupole_coupling_size_MHz": 0.134, "highest_NQR_line_MHz": 0.105}, "H2": {"Vzz_1e21_V_per_m2": 1.97, "asymmetry": 0.04, "isotope": "2H", "quadrupole_coupling_size_MHz": 0.136, "highest_NQR_line_MHz": 0.103}, "Si1": {"Vzz_1e21_V_per_m2": -1.11, "asymmetry": 0.19}, "Si2": {"Vzz_1e21_V_per_m2": -0.69, "asymmetry": 0.43}, "P1": {"Vzz_1e21_V_per_m2": 4.74, "asymmetry": 0.89}, "P2": {"Vzz_1e21_V_per_m2": -6.19, "asymmetry": 0.9}, "P3": {"Vzz_1e21_V_per_m2": 5.51, "asymmetry": 0.85}, "P4": {"Vzz_1e21_V_per_m2": -6.7, "asymmetry": 0.88}, "O1": {"Vzz_1e21_V_per_m2": 8.78, "asymmetry": 0.19, "Vzz_axis": "towards a neighbouring P", "isotope": "17O", "quadrupole_coupling_size_MHz": 5.44, "highest_NQR_line_MHz": 1.62}, "O2": {"Vzz_1e21_V_per_m2": 11.2, "asymmetry": 0.7, "Vzz_axis": "at 35° to the line to its nearest atom, an H", "isotope": "17O", "quadrupole_coupling_size_MHz": 6.92, "highest_NQR_line_MHz": 1.93}, "O3": {"Vzz_1e21_V_per_m2": 11.5, "asymmetry": 0.38, "Vzz_axis": "at 14° to its shortest bond (to P)", "isotope": "17O", "quadrupole_coupling_size_MHz": 7.13, "highest_NQR_line_MHz": 2.08}, "O4": {"Vzz_1e21_V_per_m2": 11.1, "asymmetry": 0.44, "Vzz_axis": "at 17° to its shortest bond (to P)", "isotope": "17O", "quadrupole_coupling_size_MHz": 6.88, "highest_NQR_line_MHz": 1.99}, "O5": {"Vzz_1e21_V_per_m2": 11.5, "asymmetry": 0.39, "Vzz_axis": "at 16° to its shortest bond (to P)", "isotope": "17O", "quadrupole_coupling_size_MHz": 7.11, "highest_NQR_line_MHz": 2.07}, "O6": {"Vzz_1e21_V_per_m2": 11.7, "asymmetry": 0.32, "Vzz_axis": "at 15° to its shortest bond (to P)", "isotope": "17O", "quadrupole_coupling_size_MHz": 7.23, "highest_NQR_line_MHz": 2.13}, "O7": {"Vzz_1e21_V_per_m2": 11.6, "asymmetry": 0.37, "Vzz_axis": "at 16° to its shortest bond (to P)", "isotope": "17O", "quadrupole_coupling_size_MHz": 7.19, "highest_NQR_line_MHz": 2.1}, "O8": {"Vzz_1e21_V_per_m2": 11.3, "asymmetry": 0.37, "Vzz_axis": "at 15° to its shortest bond (to P)", "isotope": "17O", "quadrupole_coupling_size_MHz": 7.0, "highest_NQR_line_MHz": 2.05}, "O9": {"Vzz_1e21_V_per_m2": 13.1, "asymmetry": 0.45, "Vzz_axis": "at 25° to its shortest bond (to P)", "isotope": "17O", "quadrupole_coupling_size_MHz": 8.09, "highest_NQR_line_MHz": 2.34}, "O10": {"Vzz_1e21_V_per_m2": 12.1, "asymmetry": 0.44, "Vzz_axis": "at 30° to the line to its nearest atom, an H", "isotope": "17O", "quadrupole_coupling_size_MHz": 7.52, "highest_NQR_line_MHz": 2.18}, "O11": {"Vzz_1e21_V_per_m2": 12.4, "asymmetry": 0.57, "Vzz_axis": "at 27° to its shortest bond (to P)", "isotope": "17O", "quadrupole_coupling_size_MHz": 7.7, "highest_NQR_line_MHz": 2.19}, "O12": {"Vzz_1e21_V_per_m2": 7.69, "asymmetry": 0.32, "Vzz_axis": "towards a neighbouring P", "isotope": "17O", "quadrupole_coupling_size_MHz": 4.76, "highest_NQR_line_MHz": 1.4}, "O13": {"Vzz_1e21_V_per_m2": 7.62, "asymmetry": 0.12, "Vzz_axis": "towards a neighbouring P", "isotope": "17O", "quadrupole_coupling_size_MHz": 4.71, "highest_NQR_line_MHz": 1.41}, "O14": {"Vzz_1e21_V_per_m2": 8.5, "asymmetry": 0.17, "Vzz_axis": "towards a neighbouring P", "isotope": "17O", "quadrupole_coupling_size_MHz": 5.26, "highest_NQR_line_MHz": 1.57}}}, "structure": {"cell": {"a": 9.153, "b": 9.254, "c": 9.542, "alpha": 94.78, "beta": 111.03, "gamma": 112.84}, "sites": [["Cs", "2i", 0.2876, 0.2595, 0.4631], ["Cs", "2i", 0.3072, 0.6716, 0.7814], ["H", "2i", 0.0221, 0.753, 0.3706], ["H", "2i", 0.4229, 0.0674, 0.8131], ["Si", "1a", 0, 0, 0], ["Si", "1c", 0, 0.5, 0], ["P", "2i", 0.1909, 0.1223, 0.8007], ["P", "2i", 0.2061, 0.6525, 0.3527], ["P", "2i", 0.2562, 0.8588, 0.1422], ["P", "2i", 0.2601, 0.3557, 0.0635], ["O", "2i", 0.0673, 0.1464, 0.6644], ["O", "2i", 0.0823, 0.6828, 0.4153], ["O", "2i", 0.0973, 0.517, 0.201], ["O", "2i", 0.1051, 0.9942, 0.8757], ["O", "2i", 0.1395, 0.4238, 0.9664], ["O", "2i", 0.1397, 0.9408, 0.1403], ["O", "2i", 0.1501, 0.2029, 0.1003], ["O", "2i", 0.1548, 0.6963, 0.0195], ["O", "2i", 0.3041, 0.8161, 0.3082], ["O", "2i", 0.3121, 0.0781, 0.7482], ["O", "2i", 0.3154, 0.2869, 0.9375], ["O", "2i", 0.3347, 0.6205, 0.4749], ["O", "2i", 0.4224, 0.4698, 0.1988], ["O", "2i", 0.4225, 0.964, 0.1335]], "relaxed_in": "r²SCAN", "starting_structure": "a measured one from the Crystallography Open Database"}, "ground_state": {"method": "r²SCAN", "program": "dft", "energy_above_hull_meV_per_atom": 0, "magnetic_order": "none"}, "notes_on_the_results": {"notes": ["By Löwdin's projections, O10's p orbital along the axis of Vzz holds 1.47 electrons, and the two across it 1.80 each on average; O11's p orbital along the axis of Vzz holds 1.48 electrons, and the two across it 1.79 each on average; O9's p orbital along the axis of Vzz holds 1.48 electrons, and the two across it 1.80 each on average. These counts move charge from anions to cations, so they compare only between sites with like neighbours, and to about 0.03 electron. In our tests such counts followed large changes of a gradient, but not always those of about 10%.", "Where the asymmetry is near 1, Vzz's sign and axis say little."]}, "run_times": {"this_property": ["r²SCAN single point with electric field gradients (46 atoms, 4×4×4 k-mesh): 28 s on 16 vCPUs (AMD EPYC).", "r²SCAN single point (46 atoms, 4×4×4 k-mesh): 34 s on 16 vCPUs (AMD EPYC).", "Together these used 17 vCPU-minutes."]}}